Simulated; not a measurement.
{"formula": "C18H20Br2N4O6", "space_group": "P-1", "property": "relaxed structure and formation energy", "method": {"name": "r²SCAN+rVV10", "program": "dft", "known_error": "On molecular and organic crystals with hydrogen in our tests, none with a Hubbard U, it put 14 formation energies 0.1 eV per atom below their measured enthalpies, and made volumes 5% too small, on average. Its competing phases and elements may have used any of our builds. Put on one zero, their energies agreed within 0.13 meV per atom in nine of ten, but about one magnetic run in fifty ended in another state."}, "notes": ["The hull is built from a list of measured and predicted phases of these elements, in the same method. Most of those were relaxed by a learned potential and then loosely by DFT, which in a few left the potential's cell as it was.", "The formation energy leaves out zero-point energy, which matters with so much hydrogen, and in our tests those of compounds rich in N–H bonds lay 0.06 to 0.19 eV per atom below their measured enthalpies.", "The cohesive energy is relative to free atoms, and not to free molecules.", "An organic compound can lie far above the hull and still keep, since its bonds change only over high barriers.", "The groups are judged by their atoms' distances, and leave out bonds to metals.", "A label such as C1 counts that element's sites, in the structure's order.", "The formation energy is relative to graphite, H₂ molecules, O₂ molecules, N₂ molecules and solid Br₂.", "Our list of phases has no other structure of this formula, so none was compared.", "In a crystal of molecules, the gap in r²SCAN+rVV10 was typically 35 to 45% narrower than by G₀W₀ in our tests."], "values": {"formation_energy_eV_per_atom": -0.324, "energy_above_hull_meV_per_atom": 223, "cohesive_energy_eV_per_atom": 4.82, "band_gap_eV": 3.38, "gap_is_direct": false, "least_direct_gap_eV": 3.4, "density_g_per_cm3": 1.84, "volume_Å3_per_atom": 9.88, "magnetic_order": "none", "covalent_groups_of_non_metals_per_formula_unit": {"C7H7BrN2O": 2, "C4H6O4": 1}, "dimensions_of_bonding": 0, "is_polar": false, "nearest_neighbours_Å": {"H–O": 1.02, "H–N": 1.03, "C–H": 1.08, "C–O": 1.22, "C–N": 1.33, "C–C": 1.38, "C–Br": 1.89}, "neighbours": {"C1": "2 N at 1.34 and 1.38 Å and 1 C at 1.40 Å", "C2": "1 O at 1.22 Å, 1 N at 1.38 Å and 1 C at 1.50 Å", "C3": "2 H at 1.09 Å (105° apart) and 2 C at 1.50 and 1.51 Å (C–C–C 113°)", "C4": "1 H at 1.09 Å, 1 N at 1.33 Å and 1 C at 1.38 Å (N–C–C 122°)", "C5": "2 C at 1.38 and 1.39 Å (120° apart) and 1 Br at 1.89 Å", "C6 and C9": "1 H at 1.08 Å and 2 C at 1.38 to 1.40 Å (C–C–C 119°)", "C7": "3 H at 1.09 Å and 1 C at 1.50 Å", "C8": "2 O at 1.23 and 1.32 Å (124° apart) and 1 C at 1.50 Å", "H1, H2, H3, H4, H5, H7, H8 and H9": "1 C at 1.08 to 1.09 Å", "H6": "1 N at 1.03 Å, facing 1 O at 1.83 Å (N–H···O 170°)", "H10": "1 O at 1.02 Å, facing 1 N at 1.64 Å (O–H···N 172°)", "O1 and O3": "1 C at 1.22 to 1.23 Å", "O2": "1 H at 1.02 Å and 1 C at 1.32 Å", "N1": "1 H at 1.03 Å and 2 C at 1.38 Å (C–N–C 128°)", "N2": "2 C at 1.33 and 1.34 Å (120° apart)", "Br": "1 C at 1.89 Å"}, "lowest_mixture_of_other_formulas": [{"formula": "(NH4)4(CO3)(HCO3)2·H2O", "space_group": "Fmm2", "share_of_atoms": 0.37, "formation_energy_eV_per_atom": -0.915, "structure_is_from": "the Materials Project"}, {"formula": "C", "share_of_atoms": 0.33}, {"formula": "NH4Br", "space_group": "P-43m", "share_of_atoms": 0.24, "formation_energy_eV_per_atom": -0.6, "structure_is_from": "the Materials Project"}, {"formula": "H2O", "space_group": "R-3", "share_of_atoms": 0.06, "formation_energy_eV_per_atom": -1.067, "structure_is_from": "the Materials Project"}], "energy_above_that_mixture_meV_per_atom": 223}, "structure": {"cell": {"a": 4.923, "b": 9.835, "c": 11.162, "alpha": 113.63, "beta": 91.54, "gamma": 92.56}, "sites": [["C", "2i", 0.0281, 0.1281, 0.1937], ["C", "2i", 0.0457, 0.3114, 0.0924], ["C", "2i", 0.0539, 0.569, 0.4923], ["C", "2i", 0.0725, 0.9866, 0.3153], ["C", "2i", 0.1613, 0.0996, 0.7454], ["C", "2i", 0.2087, 0.9554, 0.8722], ["C", "2i", 0.229, 0.4372, 0.0917], ["C", "2i", 0.3011, 0.6426, 0.5795], ["C", "2i", 0.3037, 0.0713, 0.8412], ["H", "2i", 0.0998, 0.3488, 0.4868], ["H", "2i", 0.1073, 0.5445, 0.3916], ["H", "2i", 0.1439, 0.5426, 0.1516], ["H", "2i", 0.1898, 0.9668, 0.39], ["H", "2i", 0.2329, 0.4315, -0.0077], ["H", "2i", 0.3197, 0.2954, 0.2275], ["H", "2i", 0.3122, 0.927, 0.9446], ["H", "2i", 0.4355, 0.436, 0.1285], ["H", "2i", 0.4858, 0.1388, 0.891], ["H", "2i", 0.4415, 0.1875, 0.3707], ["O", "2i", 0.1712, 0.7286, 0.9713], ["O", "2i", 0.3902, 0.7648, 0.5681], ["O", "2i", 0.4078, 0.5946, 0.6541], ["N", "2i", 0.1446, 0.2462, 0.1719], ["N", "2i", 0.1648, 0.0977, 0.2849], ["Br", "2i", 0.2865, 0.2526, 0.6953]], "relaxed_in": "r²SCAN+rVV10", "before_relaxation": {"source": "a measured one from the Crystallography Open Database", "space_group": "P-1", "cell": {"a": 4.988, "b": 9.993, "c": 11.463, "alpha": 113.25, "beta": 92.1, "gamma": 93.35}, "sites": [["C", "2i", 0.0278, 0.1257, 0.1948], ["C", "2i", 0.0477, 0.3062, 0.095], ["C", "2i", 0.0536, 0.5672, 0.4917], ["C", "2i", 0.0685, 0.9883, 0.3141], ["C", "2i", 0.1666, 0.098, 0.7454], ["C", "2i", 0.2087, 0.9576, 0.87], ["C", "2i", 0.2277, 0.4318, 0.0956], ["C", "2i", 0.2998, 0.6421, 0.579], ["C", "2i", 0.304, 0.0704, 0.8389], ["H", "2i", 0.0885, 0.3636, 0.4913], ["H", "2i", 0.0997, 0.5399, 0.4023], ["H", "2i", 0.1551, 0.5239, 0.1486], ["H", "2i", 0.1649, 0.9684, 0.3777], ["H", "2i", 0.2376, 0.4258, 0.0085], ["H", "2i", 0.275, 0.282, 0.213], ["H", "2i", 0.301, 0.9365, 0.934], ["H", "2i", 0.4082, 0.4279, 0.1303], ["H", "2i", 0.4633, 0.1288, 0.8815], ["H", "2i", 0.492, 0.205, 0.391], ["O", "2i", 0.1655, 0.7346, 0.9691], ["O", "2i", 0.3892, 0.7611, 0.5656], ["O", "2i", 0.4015, 0.5972, 0.653], ["N", "2i", 0.1436, 0.2427, 0.173], ["N", "2i", 0.1623, 0.0978, 0.2847], ["Br", "2i", 0.2885, 0.2483, 0.6961]]}}, "measured": ["Measured at 100 K: a = 4.988 Å, b = 9.993 Å, c = 11.463 Å, α = 113.25°, β = 92.10° and γ = 93.35° (CrystEngComm, 2010; COD 7212765). The relaxed volume is 5.5% smaller. In the measured cell, the relaxed fractional coordinates put every atom but H within 0.09 Å of its measured place, and every H within 0.33 Å. A measured place of H is often rough, above all where it was found with X-rays, which hardly see H and put it too near the atom that it is bonded to."], "notes_on_the_results": {"notes": ["DFT reaches this structure both by itself and after a learned potential has taken the relaxation's first steps. No distortion of lower symmetry was looked for, except any that an order of spins or orbitals brings, so the crystal may be unstable against one.", "Its volume ends 6% smaller than in the measured structure from which it began. The calculation leaves out thermal and zero-point expansion.", "The strongest bonds, judged by their lengths, form separate C₇H₇ON₂Br and C₄H₆O₄ groups, and the shortest contact between those is H–N at 1.64 Å. Between atoms other than H it is O–N at 2.66 Å.", "No moments survive from a start with parallel spins.", "The band gap is indirect, from the zone-boundary point k = (0.5, 0, 0) to the zone-boundary point k = (0.5, −0.5, 0). The least direct gap lies at the zone-boundary point k = (0.5, 0, 0). Here k is in the reciprocal axes of the conventional cell."]}, "run_times": {"relaxation_and_ground_state": ["The learned potential PET-MAD, first guess at the structure, which DFT may not use (50 atoms): 24 s on 4 vCPUs (Intel Xeon).", "r²SCAN+rVV10 single point, 2 runs (50 atoms, 20 k-points, spin-polarised): 12 s each on 16 vCPUs (AMD EPYC).", "r²SCAN+rVV10 relaxation, 5 runs (50 atoms): from 13 s (20 k-points, 2 steps) to 25 s (20 k-points, 14 steps) on 16 vCPUs (AMD EPYC), summing to 96 s.", "r²SCAN+rVV10 single point with band energies, 3 runs (50 atoms, 20 k-points): from 10 s (bands at 30 k-points) to 18 s (bands at 82 k-points) on 16 vCPUs (AMD EPYC), summing to 44 s.", "Together these used 45 vCPU-minutes."]}}